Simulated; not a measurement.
{"formula": "Pr3Cu2CmO8", "space_group": "P4mm", "property": "band gap", "method": {"name": "HSE06, without phonons or spin–orbit coupling", "program": "our DFT code", "known_error": "We have no test on such magnets, and in our tests on four magnetic dioxides of actinides HSE06 missed the measured gap by 0.3 eV on average."}, "notes": ["Whether the gap is direct is judged in the zone of the magnetic cell, which is twice as large as the crystal's primitive cell and folds its bands.", "Real 4f levels can lie within the gap, and absorb light below it.", "HSE06 with spin–orbit coupling isn't set up here for magnets.", "The remaining notes are on the crystal's structure and ground state.", "Nearly all the compounds of Cm from which the hull is built are copies of like elements' compounds, so a missing competing phase is likelier than usual.", "Pr is calculated as trivalent, with its 4f electrons held in the core, so their moment and levels are left out. Its PAW file is pslibrary's, regenerated with an added f projector that was set by agreement with VASP.", "Without a U, r²SCAN can turn an insulating oxide or halide with moments into a metal.", "r²SCAN can give a metal moments that are too large, or that the real one lacks, and can choose the wrong order."], "caution": "Some of these results are doubtful; see the notes after them.", "values": {"band_gap_eV": 1.43, "gap_type": "indirect", "least_direct_gap_eV": 1.83, "band_gap_with_spin_orbit_eV": null}, "structure": {"cell": {"a": 3.961, "c": 12.343}, "sites": [["Pr", "1a", 0, 0, 0], ["Pr", "1a", 0, 0, 0.2976], ["Pr", "1b", 0.5, 0.5, 0.5025], ["Cu", "1a", 0, 0, 0.6536], ["Cu", "1b", 0.5, 0.5, 0.1476], ["Cm", "1b", 0.5, 0.5, 0.7979], ["O", "2c", 0.5, 0, 0.1467], ["O", "2c", 0.5, 0, 0.3997], ["O", "2c", 0.5, 0, 0.6523], ["O", "2c", 0.5, 0, 0.8951]], "relaxed_in": "r²SCAN", "starting_structure": "a guess, made by putting other elements into another crystal's structure, with its cell estimated from like compounds, by learned potentials and a fit to DFT's volumes"}, "ground_state": {"method": "r²SCAN", "program": "our DFT code", "energy_above_hull_meV_per_atom": 0, "band_gap_eV": 0.0, "magnetic_order_without_4f_moments": "antiferromagnetic"}, "notes_on_the_results": {"notes": ["HSE06's result is from a start with the d or f orbitals filled another way.", "From the usual start a spin shrank or turned over, and the run ended within 1 meV per atom of it, with no atom moved.", "The structure was relaxed as a metal's, since r²SCAN leaves it no gap.", "The remaining notes are on the crystal's structure and ground state.", "The ground state's Fermi level lies about 1.9 eV below a gap of about 0.4 eV, with 4 holes between them for every 28 atoms."]}, "run_times": {"this_property": ["Our DFT code, HSE06 single point with band energies, 2 runs (28 atoms, 75 k-points, bands at 7 k-points, spin-polarised): 13 to 21 min each on 32 vCPUs (AMD EPYC).", "Our DFT code, PBEsol+U single point, 3 runs (28 atoms, 8 k-points, spin-polarised): 15 s to 2.4 min each on 4 vCPUs (AMD EPYC), summing to 3.1 min.", "Our DFT code, PBEsol+U search for the lowest filling of the orbitals (28 atoms, 8 k-points, spin-polarised, light settings): 3.6 min on 4 vCPUs (AMD EPYC).", "Together these used 19 vCPU-hours."]}}